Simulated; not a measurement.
{"formula": "CeAg8Se6", "space_group": "R-3", "property": "refractive index and optical absorption", "method": {"name": "r²SCAN by independent particles, moved to HSE06's gap, without excitons, local fields, phonons or spin–orbit coupling", "program": "dft", "known_error": "In our tests on 54 crystals with direct gaps over 1.2 eV, it missed the refractive index measured below the gap by 3% on average, while Abbe numbers were about a quarter too high, and absorption near the edge was often only half the measured."}, "notes": ["The onsets share the error of HSE06's gap. In our three tests on gaps that end in an empty f level, HSE06 without spin–orbit coupling lay 0 to 1.1 eV above the measured optical gap.", "The remaining notes are on the crystal's structure and ground state.", "r²SCAN leaves the 4f electron of trivalent Ce at the Fermi level, which can make an insulator a metal. A partly filled 4f shell has several states in r²SCAN, and a calculation can end in one that is up to 0.1 eV per atom above the lowest.", "r²SCAN puts Cu's and Ag's filled d levels too high, so such a compound's gap is typically 0.6 to 1.1 eV too narrow, and can close."], "caution": "Some of these results are doubtful; see the notes after them.", "structure": {"cell": {"a": 7.529, "c": 21.398}, "sites": [["Ag", "6c", 0, 0, 0.4263], ["Ag", "18f", 0.033, 0.2559, 0.1418], ["Ce", "3a", 0, 0, 0], ["Se", "18f", 0.0075, 0.6523, 0.4038]], "relaxed_in": "r²SCAN", "starting_structure": "a calculated one from the Alexandria database"}, "values": {"refractive_index_at_long_wavelengths": 2.98, "electronic_permittivity": 8.89, "refractive_index_at_589_nm": 3.26, "refractive_index_at_589_nm_by_polarisation": {"across c": 3.05, "along c": 3.65}, "birefringence_at_long_wavelengths": 0.163, "birefringence_at_589_nm": 0.607, "abbe_number": null, "onset_of_direct_absorption_at_1_per_μm_eV": 1.73, "onset_above_band_gap_eV": 0.4, "onset_of_direct_absorption_at_10_per_μm_eV": 1.84, "direct_absorption_at_589_nm_per_μm": 21, "efficiency_of_an_ideal_solar_cell_0.5_μm_thick_by_direct_absorption_percent": 21.6}, "ground_state": {"method": "r²SCAN", "program": "dft", "energy_above_hull_meV_per_atom": 12, "magnetic_order": "none"}, "notes_on_the_results": {"notes": ["Every transition is moved up by 0.79 eV, which makes the least direct gap 1.52 eV, as in HSE06. The band gap in HSE06 is 1.33 eV, and without phonons nothing is absorbed between the two.", "The transition across r²SCAN's least direct gap, at Γ, is forbidden or nearly so: its Kane energy 2|p|²/m is under 0.01 eV. The first transition at that point whose mean Kane energy is 1 eV or more lies 1.08 eV higher.", "The polarisations' onsets lie close together: their spread, from where one reaches 1 per μm to where all do, is 0.02 eV.", "Up to 9 eV, the mean ε₂, smoothed by 0.1 eV, has peaks of 6.6 at 2.0 eV and 9.2 at 4.9 eV.", "Light of 589 nm lies above the direct gap, so the index there is the real part of a complex one, which we haven't tested and which can change fast with the wavelength. The mean index doesn't rise from 656 nm to 486, where it is 3.93 and 2.98, so it has no Abbe number.", "Sunlight (AM1.5G) offers 35.2 mA/cm² above the band gap of 1.33 eV, of which a film 500 nm thick on a mirror, with no reflection at its front, absorbs 23.0 by direct transitions. With only the radiative loss of a perfect absorber with that gap, a film's efficiency would be 21.6%. That is as uncertain as the absorption near the edge.", "The shift exceeds the gap that it corrects, so the strength of the absorption near the edge is uncertain. r²SCAN misplaces the f levels of Ce, so the transitions from or to them are unreliable.", "Spin–orbit coupling, which is left out, narrows the least direct gap by 0.10 eV, and may move the onsets by as much.", "The remaining notes are on the crystal's structure and ground state.", "Its Ce comes out tetravalent, with no moment, which is doubtful in a compound without N, O, F or Cl: in our tests Ce was trivalent in all 30 such compounds that had a gap and a measured structure, though most of their formulas ask for that. So the real crystal, if it exists, may have moments on Ce, and then a narrower gap or none, whatever the method's usual error."]}, "run_times": {"this_property": ["HSE06 single point with band energies (15 atoms, 4×4×4 k-mesh, bands at 1 k-point): 4.3 min on 16 vCPUs (Intel Xeon).", "r²SCAN single point with independent-particle optics (15 atoms, 100 k-points, 207 bands, k·p interpolation between the k-points): 2.5 min on 4 vCPUs (Intel Xeon).", "r²SCAN single point with independent-particle optics (15 atoms, 100 k-points, 1 k-point for the optics, 35 empty bands): 83 s on 4 vCPUs (Intel Xeon).", "Together these used 85 vCPU-minutes."]}}